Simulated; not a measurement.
{"formula": "ZnScAlO4", "space_group": "Imma", "property": "relaxed structure and formation energy", "method": {"name": "r²SCAN", "program": "dft", "known_error": "On oxides and halides in our tests, it missed measured formation enthalpies by 0.07 eV per atom and volumes by 1% on average. Its competing phases and elements may have used any of our builds. Put on one zero, their energies agreed within 0.13 meV per atom in nine of ten, but about one magnetic run in fifty ended in another state."}, "notes": ["A learned potential took the relaxation's first steps, and DFT finished it. No distortion of lower symmetry was looked for, except any that an order of spins or orbitals brings, so the crystal may be unstable against one.", "The hull is built from a list of measured and predicted phases of these elements, in the same method. Most of those were relaxed by a learned potential and then loosely by DFT, which in a few left the potential's cell as it was.", "In our tests the cohesive energies of 22 transition metals missed by 0.4 eV per atom on average, and a compound carries its elements' errors in proportion.", "A label such as O1 counts that element's sites, in the structure's order.", "Our list of phases has no other structure of this formula, so none was compared.", "The gap in r²SCAN is typically 20 to 30% too narrow, by our tests."], "values": {"formation_energy_eV_per_atom": -2.988, "energy_above_hull_meV_per_atom": 72, "cohesive_energy_eV_per_atom": 5.91, "band_gap_eV": 4.05, "gap_is_direct": true, "least_direct_gap_eV": 4.05, "density_g_per_cm3": 4.49, "volume_Å3_per_atom": 10.63, "magnetic_order": "none", "dimensions_of_bonding": 3, "is_polar": false, "nearest_neighbours_Å": {"Al–O": 1.91, "Zn–O": 1.96, "Sc–O": 2.07}, "neighbours": {"Zn": "4 O (2 at 1.96 and 2 at 2.03 Å) [ZnO₄ tetrahedron, angles 102 to 116°]", "Sc": "6 O (4 at 2.07 and 2 at 2.10 Å) [ScO₆ octahedron, angles 81 to 99°]", "Al": "6 O (2 at 1.91 and 4 at 1.96 Å) [AlO₆ octahedron, angles 84 to 96°]", "O1": "2 Al at 1.96 Å, 1 Zn at 2.03 Å and 1 Sc at 2.10 Å", "O2": "1 Al at 1.91 Å, 1 Zn at 1.96 Å and 2 Sc at 2.07 Å"}, "shortest_distances_of_other_pairs_Å": {"Al–Al": 2.92, "Sc–Al": 2.98, "Sc–Sc": 3.03, "Zn–Sc": 3.45, "Zn–Al": 3.47, "Zn–Zn": 3.61}, "lowest_mixture_of_other_formulas": [{"formula": "ZnAl2O4", "space_group": "Fd-3m", "share_of_atoms": 0.5, "formation_energy_eV_per_atom": -2.897, "structure_is_from": "the Materials Project"}, {"formula": "Sc2O3", "space_group": "Ia-3", "share_of_atoms": 0.357, "formation_energy_eV_per_atom": -3.857, "structure_is_from": "the Materials Project"}, {"formula": "ZnO", "space_group": "P6_3mc", "share_of_atoms": 0.143, "formation_energy_eV_per_atom": -1.636, "structure_is_from": "the Materials Project"}], "energy_above_that_mixture_meV_per_atom": 72}, "structure": {"cell": {"a": 5.839, "b": 6.059, "c": 8.416}, "sites": [["Zn", "4e", 0, 0.25, 0.6237], ["Sc", "4a", 0, 0, 0], ["Al", "4c", 0.25, 0.25, 0.25], ["O", "8h", 0, 0.0345, 0.248], ["O", "8i", 0.2387, 0.25, 0.0226]], "relaxed_in": "r²SCAN", "before_relaxation": {"source": "a calculated one from the Alexandria database", "space_group": "Imma", "cell": {"a": 5.91, "b": 6.125, "c": 8.512}, "sites": [["Zn", "4e", 0, 0.25, 0.6234], ["Sc", "4a", 0, 0, 0], ["Al", "4c", 0.25, 0.25, 0.25], ["O", "8h", 0, 0.0351, 0.2476], ["O", "8i", 0.2375, 0.25, 0.0229]]}}, "notes_on_the_results": {"notes": ["Through its 4 O, Zn shares corners with 6 Sc and 6 Al. Through its 6 O, Sc shares edges with 2 Sc and 4 Al, and corners with 6 Zn. Through its 6 O, Al shares edges with 4 Sc and 2 Al, and corners with 6 Zn.", "The formation energy is relative to hcp Zn, hcp Sc (ferromagnetic in r²SCAN, unlike the real metal; the moments lower that metal by about 40 meV per Sc atom), fcc Al and O₂ molecules.", "No moments survive from a start with parallel spins.", "The band gap is direct, at Γ."]}, "run_times": {"relaxation_and_ground_state": ["The learned potential PET-MAD, first guess at the structure, which DFT may not use (14 atoms): 15 s on 4 vCPUs (Intel Xeon).", "r²SCAN single point, 2 runs (14 atoms): 12 s (4×4×4 k-mesh, spin-polarised) and 13 s (288 k-points) on 4 vCPUs (AMD EPYC).", "r²SCAN relaxation (14 atoms, 4×4×4 k-mesh, 5 steps): 11 s on 4 vCPUs (AMD EPYC).", "r²SCAN single point with band energies, 3 runs (14 atoms, 4×4×4 k-mesh): from 6 s (bands at 7 k-points) to 13 s (bands at 92 k-points) on 4 vCPUs (AMD EPYC), summing to 26 s.", "Together these used 5.1 vCPU-minutes."]}}